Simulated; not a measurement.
{"material": "amorphous Al₈₃Sc₁₇ oxynitride with 18% N", "family": "amorphous high-κ oxides", "design": {"base": "Al", "second": "Sc", "second_percent": 17, "third": null, "third_percent": 0, "fourth": null, "fourth_percent": 0, "nitrogen": 18}, "nominal_atomic_percent": {"Al": 34.93, "N": 10.42, "O": 47.49, "Sc": 7.15}, "method": "One cell of this glass, which learned potentials quenched from the melt and DFT then relaxed. One cell's values scatter about the glass's. Springs kept the hot anions from pairing. So fast a quench leaves more disorder than a real glass has, and the composition may really crystallise or unmix. VASP then calculated the cells in r²SCAN+rVV10 at one k-point, without spin. A cell counts as relaxed if no force is over 0.15 eV/Å. A learned potential proposes how the ions follow a strain or a field, and directions in which it slides are pinned. That can leave one cell's modulus a fifth too high. The moduli are Voigt's averages, an upper bound. Neighbours are counted within 1.32 times the cation's usual distance to its three nearest anions, and their means are over the cations. The mean bond length averages each kind of bond's median. The formation energy is from the elements' crystals and molecules, whose runs had their own cutoff and k-meshes, with no correction. The electrons' responses are plain r²SCAN's. The spectrum is of independent electrons on a finer mesh, with the empty bands raised by HSE06's shift. Tauc's line is fitted where α is 30,000 to 200,000 per cm, and no gap is given where it ends well below the cells' lowest transitions. The index is at 633 nm, from ε∞ in a finite field, with that spectrum's dispersion.", "check_against_measurements": {"summary": "Against measurements on dense films and bulk glasses of oxides and oxynitrides, this method's mean error, and its root-mean-square error in a change, were: density 1% low and 5% (45 cases); Young's modulus 18% low and 21% (29 cases); index 1% high and 3% (34 cases); dielectric constant κ 3% low and 37% (76 cases); Tauc gap 13% low and 23% (31 cases, and 1 with no value). Over amorphous materials of all sorts, they were 1% high and 2% for 50 bond lengths, and 1% high and 13% for 53 coordination numbers. No formation energy or thermal conductivity was compared.", "properties": {"density": {"bar": "met", "least_change_taken_as_resolved": "12%"}, "Young's modulus": {"bar": "missed, with an error in a change of 21% (23% among films), against a bar of 11% and 64% for predicting no change", "least_change_taken_as_resolved": "26%"}, "refractive index": {"bar": "missed, with an error in a change of 4.1% among films, against a bar of 3.5% and 19% for predicting no change", "least_change_taken_as_resolved": "7%"}, "dielectric constant κ": {"bar": "missed, with an error in a change of 37% (45% among films), against a bar of 15% and 90% for predicting no change", "least_change_taken_as_resolved": "57%"}, "Tauc gap": {"bar": "missed, with an error in a change of 23%, against a bar of 9% and 39% for predicting no change", "least_change_taken_as_resolved": "26%"}, "mean bond length": {"bar": "missed, with an error in a change of 2.7% among films, against a bar of 2% and 22% for predicting no change", "least_change_taken_as_resolved": "4%"}, "mean coordination number": {"bar": "missed, with an error in a change of 13% (15% among films), against a bar of 10% and 69% for predicting no change", "least_change_taken_as_resolved": "17%"}}}, "atoms_in_the_cell": {"Al": 36, "N": 11, "O": 48, "Sc": 7}, "density_g_per_cm3": 3.135, "youngs_modulus_gpa": 165.84, "mean_coordination": 4.558, "mean_bond_length_angstrom": 1.877, "formation_energy_ev_per_atom": -2.903, "bulk_modulus_gpa": 127.542, "shear_modulus_gpa": 64.615, "failures": [], "structure_from_the_learned_potential": {"cubic_cell_side_angstrom": 10.531, "positions_angstrom": {"Al": [[5.432, 10.171, 0.498], [1.639, 2.59, 5.92], [2.049, 1.365, 8.569], [2.293, 6.88, 8.53], [9.707, 1.975, 7.28], [2.858, 5.333, 5.417], [2.324, 0.809, 1.396], [10.039, 4.783, 1.062], [3.496, 0.082, 4.357], [5.216, 2.403, 1.357], [8.638, 8.24, 3.327], [6.697, 4.714, 10.332], [4.995, 8.218, 3.198], [3.509, 2.761, 3.671], [6.661, 10.428, 2.822], [8.413, 6.512, 5.899], [0.962, 9.44, 10.233], [0.222, 6.081, 3.682], [3.47, 3.984, 8.102], [9.098, 8.616, 8.099], [9.361, 7.528, 0.345], [0.929, 9.198, 3.217], [9.243, 0.428, 4.578], [6.167, 9.796, 8.342], [0.099, 2.059, 10.377], [3.482, 9.138, 8.95], [0.32, 2.866, 3.073], [7.402, 2.096, 9.541], [0.589, 4.928, 6.583], [7.524, 4.187, 7.072], [5.644, 5.351, 4.746], [4.118, 8.186, 6.223], [4.594, 1.828, 9.334], [8.46, 10.265, 10.468], [2.249, 7.91, 1.401], [5.477, 1.915, 6.356]], "N": [[6.808, 5.641, 6.093], [2.431, 4.039, 6.654], [2.72, 8.383, 7.388], [4.588, 9.182, 4.752], [6.05, 3.038, 10.387], [1.168, 5.949, 5.182], [10.249, 4.561, 2.787], [9.782, 9.514, 3.714], [1.739, 9.636, 1.636], [2.277, 8.06, 10.034], [5.717, 8.324, 7.243]], "O": [[8.232, 2.74, 8.053], [0.313, 1.896, 8.582], [3.653, 7.284, 2.235], [7.929, 9.708, 8.854], [9.818, 9.234, 0.315], [5.101, 9.047, 9.726], [8.552, 8.179, 6.476], [3.228, 1.104, 2.927], [8.877, 1.434, 10.382], [8.271, 4.908, 0.636], [6.854, 2.937, 5.839], [5.884, 5.751, 0.943], [4.914, 2.851, 7.759], [7.438, 0.502, 4.412], [3.994, 3.449, 2.043], [0.952, 7.409, 2.688], [6.971, 8.76, 3.612], [6.159, 0.77, 9.412], [6.128, 0.37, 6.868], [3.757, 5.696, 8.573], [8.956, 6.653, 4.175], [4.234, 6.403, 5.868], [7.185, 10.18, 1.09], [9.707, 0.518, 6.28], [0.873, 2.027, 1.562], [8.838, 7.247, 9.206], [6.628, 4.323, 3.482], [5.7, 6.576, 3.446], [9.228, 5.241, 6.934], [4.031, 4.511, 4.274], [9.459, 2.006, 3.773], [1.887, 9.835, 4.621], [10.509, 3.182, 6.253], [8.388, 7.463, 1.762], [1.757, 2.796, 4.165], [0.194, 9.291, 8.368], [5.097, 9.641, 2.152], [4.226, 1.702, 5.069], [6.236, 1.661, 2.572], [4.242, 1.078, 0.549], [0.025, 6.282, 0.303], [7.018, 5.081, 8.642], [0.892, 5.857, 8.146], [1.914, 1.054, 6.763], [2.959, 2.766, 9.276], [10.401, 3.795, 10.22], [1.484, 0.639, 10.169], [3.589, 0.364, 8.638]], "Sc": [[9.693, 5.411, 9.042], [5.624, 6.359, 7.659], [7.469, 5.748, 2.355], [4.433, 5.446, 2.206], [1.136, 9.709, 6.553], [7.476, 2.583, 3.938], [6.61, 9.364, 5.633]]}}, "structure_relaxed_by_dft": {"cubic_cell_side_angstrom": 10.536, "positions_angstrom": {"Al": [[5.439, 10.179, 0.5], [1.641, 2.585, 5.924], [2.053, 1.366, 8.578], [2.291, 6.889, 8.533], [9.71, 1.984, 7.288], [2.859, 5.337, 5.416], [2.324, 0.811, 1.396], [10.033, 4.787, 1.066], [3.51, 0.084, 4.352], [5.213, 2.407, 1.36], [8.651, 8.244, 3.338], [6.691, 4.721, 10.339], [4.976, 8.219, 3.195], [3.518, 2.752, 3.675], [6.662, 10.424, 2.824], [8.426, 6.504, 5.9], [0.973, 9.444, 10.237], [0.223, 6.092, 3.689], [3.475, 3.984, 8.103], [9.102, 8.616, 8.105], [9.362, 7.53, 0.346], [0.932, 9.209, 3.219], [9.246, 0.439, 4.585], [6.176, 9.804, 8.349], [0.101, 2.06, 10.379], [3.495, 9.135, 8.947], [0.328, 2.867, 3.078], [7.408, 2.101, 9.549], [0.599, 4.923, 6.587], [7.526, 4.189, 7.076], [5.637, 5.36, 4.75], [4.111, 8.188, 6.222], [4.603, 1.827, 9.336], [8.468, 10.264, 10.477], [2.234, 7.906, 1.399], [5.495, 1.913, 6.359]], "N": [[6.816, 5.639, 6.088], [2.432, 4.041, 6.652], [2.715, 8.389, 7.385], [4.591, 9.18, 4.756], [6.048, 3.039, 10.396], [1.171, 5.963, 5.191], [10.29, 4.567, 2.787], [9.791, 9.527, 3.727], [1.741, 9.639, 1.633], [2.284, 8.066, 10.031], [5.707, 8.336, 7.249]], "O": [[8.233, 2.747, 8.063], [0.32, 1.905, 8.584], [3.637, 7.281, 2.246], [7.933, 9.701, 8.864], [9.828, 9.23, 0.298], [5.108, 9.055, 9.731], [8.553, 8.169, 6.487], [3.229, 1.105, 2.925], [8.882, 1.429, 10.385], [8.258, 4.921, 0.652], [6.868, 2.939, 5.841], [5.867, 5.75, 0.944], [4.919, 2.851, 7.756], [7.437, 0.507, 4.409], [3.991, 3.45, 2.046], [0.932, 7.421, 2.688], [6.982, 8.763, 3.624], [6.165, 0.774, 9.415], [6.139, 0.365, 6.868], [3.757, 5.703, 8.563], [8.955, 6.653, 4.177], [4.248, 6.404, 5.858], [7.192, 10.183, 1.095], [9.701, 0.526, 6.288], [0.879, 2.037, 1.56], [8.842, 7.242, 9.209], [6.617, 4.332, 3.478], [5.694, 6.584, 3.445], [9.232, 5.236, 6.938], [4.033, 4.502, 4.28], [9.464, 2.012, 3.774], [1.897, 9.844, 4.62], [10.52, 3.184, 6.265], [8.392, 7.475, 1.767], [1.762, 2.789, 4.17], [0.198, 9.287, 8.362], [5.102, 9.639, 2.154], [4.251, 1.698, 5.067], [6.232, 1.659, 2.573], [4.245, 1.079, 0.549], [0.019, 6.282, 0.302], [7.005, 5.08, 8.645], [0.894, 5.858, 8.148], [1.916, 1.051, 6.77], [2.971, 2.769, 9.284], [10.374, 3.794, 10.223], [1.481, 0.642, 10.176], [3.59, 0.362, 8.642]], "Sc": [[9.707, 5.406, 9.038], [5.627, 6.366, 7.66], [7.448, 5.774, 2.358], [4.424, 5.442, 2.215], [1.143, 9.706, 6.548], [7.473, 2.589, 3.931], [6.618, 9.363, 5.633]]}}, "run_times": ["melt and quench on the learned potential PET-MAD-S 1.6 (with VASP's single points, to correct its pressure), 6 runs (100 to 102 atoms): 5,392 to 9,258 s each on 4 vCPUs (AMD EPYC).", "r²SCAN+rVV10 relaxation in VASP, 6 runs (100 to 102 atoms): 224 to 802 s each on 16 vCPUs (AMD EPYC, Intel Xeon).", "r²SCAN response to a field in VASP, 4 runs (100 to 102 atoms): 989 to 1,575 s each on 16 vCPUs (AMD EPYC).", "r²SCAN+rVV10 force constants in VASP, 4 runs (100 to 102 atoms): 423 to 850 s each on 16 vCPUs (AMD EPYC, Intel Xeon).", "r²SCAN+rVV10 elastic constants in VASP, 6 runs (100 to 102 atoms): 674 to 1,337 s each on 16 vCPUs (AMD EPYC).", "HSE06 levels in VASP, 4 runs (100 to 102 atoms): 120 to 250 s each on 16 vCPUs (AMD EPYC, Intel Xeon).", "r²SCAN optical spectrum in VASP, 4 runs (100 to 102 atoms): 521 to 801 s each on 16 vCPUs (AMD EPYC)."]}